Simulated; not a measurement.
{"formula": "RhTe6Br3", "space_group": "R-3c", "property": "electronic permittivity and Born charges", "method": {"name": "HSE06 perturbation theory, with the ions held, on the structure from r²SCAN+rVV10", "program": "dft", "known_error": "In our tests of HSE06 on 19 crystals without moments, the electronic permittivity was typically 2% from the measured one, and at worst 35% too low."}, "notes": ["The indices and the reflectance, at normal incidence, hold well below the gap and above the vibrations, and the polarisability is by Clausius and Mossotti's relation. A single permittivity is a mean over directions, and the single index and the reflectance follow from the mean electronic permittivity. The principal indices are listed lowest first, and the birefringence is their spread.", "Tensors have x along a and y in the plane of a and b, and a Born tensor is that of the atom at its site's listed position, with a row for each direction of the field.", "The structure's stability wasn't tested in HSE06.", "The values leave out spin–orbit coupling.", "The remaining notes are on the crystal's structure and ground state.", "In our tests on compounds of Rh, Ir, Pd, Pt or Au with oxygen or a halogen, the gap in r²SCAN+rVV10 was typically 30 to 50% narrower than HSE06's, which may itself be too wide.", "With spin–orbit coupling a gap in r²SCAN+rVV10 is usually too narrow, so it needn't be nearer the real one than the gap without."], "caution": "Some of these results are doubtful; see the notes after them.", "structure": {"cell": {"a": 14.77, "c": 9.807}, "sites": [["Rh", "6a", 0, 0, 0.25], ["Te", "36f", 0.0742, 0.1718, 0.0942], ["Br", "18e", 0.7304, 0, 0.25]], "relaxed_in": "r²SCAN+rVV10", "starting_structure": "a calculated one from the Materials Project"}, "values": {"electronic_permittivity": 9.41, "refractive_index": 3.07, "principal_refractive_indices": [2.802, 2.802, 3.539], "birefringence": 0.738, "reflectance_below_the_gap": 0.258, "electronic_polarisability_Å3_per_formula_unit": 54.3, "electronic_permittivity_tensor": [[7.85, 0, 0], [0, 7.85, 0], [0, 0, 12.5]], "born_charges_e": [{"site": "Rh", "mean": -0.47, "tensor": [[-0.29, 0, 0], [0, -0.29, 0], [0, 0, -0.84]]}, {"site": "Te", "mean": 1.25, "tensor": [[1.12, 1.06, 1.67], [1.37, 1.11, 1.0], [3.05, 1.64, 1.5]]}, {"site": "Br", "mean": -2.34, "tensor": [[-3.25, 0, 0], [0, -1.04, -0.54], [0, -1.83, -2.72]]}]}, "ground_state": {"method": "r²SCAN+rVV10", "program": "dft", "energy_above_hull_meV_per_atom": 0, "magnetic_order": "none"}, "notes_on_the_results": {"notes": ["Those differ slightly, which adds to the error of any difference between the runs, and can by itself fail a check.", "The field's first k-mesh was too coarse, so HSE06's response is from a finer one.", "Where the gap without exact exchange is narrow or closed, as it is here, HSE06's electronic permittivity can be far off.", "The remaining notes are on the crystal's structure and ground state.", "The ground state's band edges weren't searched for again with spin–orbit coupling, so its gap with that may be too wide."]}, "run_times": {"this_property": ["HSE06 single point (20 atoms, 2×2×2 k-mesh): 16 s on 16 vCPUs (AMD EPYC).", "HSE06 DFPT permittivity and Born charges with their ground state (20 atoms, 2×2×2 k-mesh): 16 min on 32 vCPUs (Intel Xeon).", "r²SCAN DFPT permittivity and Born charges with their ground state (20 atoms, 2×2×2 k-mesh): 82 s on 16 vCPUs (AMD EPYC).", "r²SCAN DFPT permittivity and Born charges with their ground state (20 atoms, 3×3×3 k-mesh, 4×4×4 k-mesh for the density and further k-points of its own for the field's response): 2.1 min on 16 vCPUs (AMD EPYC).", "HSE06 DFPT permittivity and Born charges with their ground state (20 atoms, 3×3×3 k-mesh, further k-points of its own for the field's response): 6.4 min on 32 vCPUs (Intel Xeon).", "Together these used 13 vCPU-hours."]}}